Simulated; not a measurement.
{"formula": "V4CoRu5", "space_group": "P4/mmm", "property": "optical response and colour of a metal", "method": {"name": "r²SCAN", "program": "dft", "known_error": "In our tests on 21 metals, its reflectance near 633 nm missed the measured one by 4 percentage points in the median, but by 19 to 28 in copper, TiN and AuAl₂, and in an earlier test by 38 in VN."}, "notes": ["The spectrum is that of independent particles, without local fields or spin–orbit coupling. The free electrons' damping isn't calculated, but taken as 0.1 eV. The transitions between bands are smeared by 0.1 eV, and their lifetimes, which would smooth peaks and dips, are left out.", "A reflectance is a flat surface's at normal incidence, and the colour is that of its mirror reflection in daylight. They and ε are means over polarisations. The film is free-standing and has that mean ε, and the sunlight is AM1.5G. The sphere is far smaller than the wavelength, and a value for a range is a mean over photon energy.", "These are the figures of the magnetic order that is given, and can change much with that order. The plasma energy and colour can be far off if the moments are false.", "The lowest plasmon is taken as the first energy at which ε₁ rises through zero with an ε₂ under 2, or under 5 if that zero is sharp. The strongest peak of energy loss can lie far higher. Over 8 eV ε₁ often grazes zero, so the plasmon can be many eV wide, and another zero could have counted. Its energy hasn't been tested against measurement.", "The remaining notes are on the crystal's structure and ground state.", "r²SCAN puts the magnetic metals Cr, Fe and Co too low in energy beside many of their compounds, so one that has been made can seem unstable, most of all where that element is among its competing phases.", "r²SCAN can give a metal moments that are too large, or that the real one lacks, and can choose the wrong order."], "caution": "The crystal's structure or ground state is in some doubt; see the notes after the results.", "values": {"unscreened_plasma_energy_of_free_electrons_eV": 4.18, "least_unscreened_plasma_energy_over_polarisations_eV": 3.04, "polarisation_of_plasmon_and_onset": "across c", "lowest_plasmon_eV": 10.84, "interband_onset_eV": null, "reflectance_percent": {"450 nm": 64, "550 nm": 62, "633 nm": 60, "650 nm": 60}, "permittivity_at_633_nm": {"ε1": 12, "ε2": 39}, "interband_ε2": {"0.5 eV": 103, "0.75 eV": 78, "1 eV": 41, "1.25 eV": 29, "1.5 eV": 32, "2 eV": 39, "3 eV": 34, "5 eV": 11}, "colour_CIELAB": {"L*": 83, "a*": 1, "b*": -2, "C*": 2}, "sunlight_absorbed_by_an_opaque_piece_percent": 36, "daylight_through_a_10_nm_film_percent": 10, "width_of_hyperbolic_range_eV": 0.0, "absorption_of_a_small_sphere_in_water_um2_per_um3": {"400 to 700 nm": 6.7, "700 to 1350 nm": 3.7}, "mean_interband_ε2_from_800_to_2500_nm": 53}, "structure": {"cell": {"a": 2.992, "c": 14.852}, "sites": [["V", "2g", 0, 0, 0.1921], ["V", "2g", 0, 0, 0.3979], ["Co", "1a", 0, 0, 0], ["Ru", "1d", 0.5, 0.5, 0.5], ["Ru", "2h", 0.5, 0.5, 0.1022], ["Ru", "2h", 0.5, 0.5, 0.3005]], "relaxed_in": "r²SCAN", "starting_structure": "a calculated one from the Alexandria database"}, "ground_state": {"method": "r²SCAN", "program": "dft", "energy_above_hull_meV_per_atom": 30, "magnetic_order": "ferrimagnetic", "kind_of_order_is_decided_in_this_method": false}, "notes_on_the_results": {"notes": ["The free electrons' plasma energy is 4.18 eV (4.6 across c and 3.0 along c). The plasmon is given for light polarised across c, where the crystal conducts best. That polarisation's ε₁ first rises through zero at 1.22 eV, but with an ε₂ of 31 that is too damped to count as a plasmon. The lowest zero that is sharp, or has little loss, is the plasmon at 10.84 eV.", "Up to 8 eV, the mean ε₂ of the transitions between bands has a local peak of 39 at 2.1 eV. For light polarised across c, the ε₂ of the transitions between bands is already over 1 at 0.3 eV, the lowest energy that is looked at, so no onset is given. A clear window, in which it stays under 1 just above the plasmon, is looked for only where the plasmon lies under 5 eV.", "The absorption of a small sphere of it in water has no strong, clear peak between 0.5 and 5 eV, but rises to 38 μm² per μm³ by 5 eV. The sphere's plasmon needs ε₁ near −3.5 and a small ε₂.", "From 2.72 eV to 2.82 eV, ε₁ is negative for one polarisation and positive for another. But to count as hyperbolic it has to be larger in size than ε₂ in both, and no such range is 0.05 eV wide. Within that stretch it comes nearest at 2.77 eV, where ε is −1.3 + 38i across c and 1.6 + 39i along c.", "The remaining notes are on the crystal's structure and ground state.", "The magnetic order is undecided, since the lowest states are too close to rank with confidence.", "The ground state leaves out spin–orbit coupling, which is strong on Ru, and can change or remove the moments, and with them the order and any gap."]}, "run_times": {"this_property": ["r²SCAN single point with independent-particle optics (10 atoms, 1,152 k-points, 171 bands, k·p interpolation between the k-points, spin-polarised): 5.2 min on 16 vCPUs (Intel Xeon)."]}}